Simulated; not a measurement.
{"formula": "CdZnTe2", "space_group": "P-4m2", "property": "core-level binding energy in X-ray photoemission", "of": {"line": "Te 3d5/2"}, "method": {"name": "HSE06 without the valence electrons' spin–orbit coupling, with a core electron taken out of one atom in a supercell of 32 atoms, and the valence electrons relaxed (ΔSCF)", "program": "dft", "known_error": "In our tests without moments, this calculation in HSE06 put 15 measured lines of elements past Ti too low by 0.4 to 2.8 eV, so only differences between one element's crystals should be set against measurements."}, "notes": ["The hole leaves the supercell charged. The DFT code adds 0.27 eV for its periodic images, with the electrons' permittivity of 7.7 that it gives in r²SCAN.", "Counted from the valence band's top, an energy tells as much of that top as of the atom's charge, and a spectrum that is counted from the Fermi level would lie higher.", "If the valence band's top is mainly of the p states of Te, spin–orbit coupling would raise it, and the energy with it, by tenths of an eV.", "The energies are the calculation's own, with no measured line to set their scale. In the supercell, the DFT code's search for a lower state of the electrons was off. Satellites, vibrations and surfaces are left out.", "The remaining notes are on the crystal's structure and ground state.", "The gap in r²SCAN+rVV10 is typically 20 to 30% too narrow, by our tests.", "With spin–orbit coupling a gap in r²SCAN+rVV10 is usually too narrow, so it needn't be nearer the real one than the gap without."], "values": {"binding_energy_from_the_valence_band_top_eV": 569.01, "counted_from": "the valence band's top"}, "structure": {"cell": {"a": 4.436, "c": 6.346}, "sites": [["Cd", "1a", 0, 0, 0], ["Zn", "1c", 0.5, 0.5, 0.5], ["Te", "2g", 0, 0.5, 0.2705]], "relaxed_in": "r²SCAN+rVV10", "starting_structure": "an ordered model of a disordered alloy, made by putting other elements into a structure from the Materials Project or the Crystallography Open Database and relaxing it with the learned potential PET-OMat"}, "ground_state": {"method": "r²SCAN+rVV10", "program": "dft", "energy_above_hull_meV_per_atom": 12, "magnetic_order": "none"}, "notes_on_the_results": {"notes": ["The same calculation in plain r²SCAN gives 571.95 eV. Part of that difference is the core's own, and alike in all of the element's crystals.", "The remaining notes are on the crystal's structure and ground state.", "Another structure of this formula, one from the Materials Project in space group I-42d, lies 8 meV per atom below the crystal."]}, "run_times": {"this_property": ["HSE06 single point (4 atoms, 64 k-points): 12 s on 16 vCPUs (AMD EPYC).", "r²SCAN DFPT permittivity and Born charges with their ground state (4 atoms, 150 k-points, 486-point k-mesh for the density and further k-points of its own for the field's response): 43 s on 4 vCPUs (AMD EPYC).", "pydefect, image-charge correction: 2 s on 4 vCPUs (AMD EPYC).", "HSE06 ΔSCF core-level binding energy from a ground state and a spin-polarised core-hole run (32 atoms, 2×2×2 k-mesh): 17 min on 32 vCPUs (AMD EPYC).", "r²SCAN+rVV10 single point (4 atoms, 64 k-points): 5 s on 4 vCPUs (AMD EPYC).", "r²SCAN single point (4 atoms, 64 k-points): 7 s on 4 vCPUs (AMD EPYC).", "r²SCAN ΔSCF core-level binding energy from a ground state and a spin-polarised core-hole run (32 atoms, 2×2×2 k-mesh): 37 s on 16 vCPUs (AMD EPYC).", "Together these used 9.6 vCPU-hours."]}}